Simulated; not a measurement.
{"formula": "Ba2Mn3Sb2O2", "space_group": "I4/mmm", "property": "dilute substitutional solute", "of": {"solute": "F", "on_the_site_of": "O"}, "method": {"name": "r²SCAN supercell, relaxed in a fixed cell and corrected for its strain", "program": "dft", "known_error": "In pure non-magnetic metals, plain r²SCAN missed 22 measured heats of solution by 0.13 eV on average and up to 0.5, 32 changes of volume by 0.6 Å³ and up to 3.8, with transition metals' the worst, and 18 bindings with a vacancy by 0.07 eV and up to 0.2, and all three heats at saturation were 0.3 to 0.7 eV too high; no compound was checked; no magnet was checked in this functional."}, "notes": ["One atom of F took the place of one of O in an antiferromagnetic supercell of 90 atoms that repeats every 9.7 Å, and the atoms were relaxed in the fixed cell. Each of two unlike sites was calculated.", "The values leave out spin–orbit coupling.", "The remaining notes are on the crystal's structure and ground state.", "r²SCAN can give a metal moments that are too large, or that the real one lacks, and can choose the wrong order.", "r²SCAN's large moments on Mn made several metals' volumes over 5% too large in our tests."], "caution": "Some of these results are doubtful; see the notes after them.", "values": {"replaces": "O", "heat_of_solution_from_its_element_eV": -4.38, "chemical_potential_of_the_replaced_atom_for_that_heat_from_its_element_eV": -3.82, "heat_of_solution_at_saturation_eV": 1.02, "change_of_volume_Å3_per_solute_atom": 5.6}, "structure": {"cell": {"a": 4.337, "c": 20.983}, "sites": [["Ba", "4e", 0, 0, 0.4176], ["Mn", "2a", 0, 0, 0], ["Mn", "4d", 0, 0.5, 0.25], ["Sb", "4e", 0, 0, 0.1706], ["O", "4c", 0, 0.5, 0]], "relaxed_in": "r²SCAN", "starting_structure": "a calculated one from the Materials Project"}, "ground_state": {"method": "r²SCAN", "program": "dft", "energy_above_hull_meV_per_atom": 9, "magnetic_order": "antiferromagnetic"}, "notes_on_the_results": {"notes": ["Its heat of solution on O is −4.38 eV, counted from F₂ molecules, so dissolving it gives off heat. That is for the growth of the host that favours the solute most, with a chemical potential, counted from the element at 0 K, of −3.82 eV for O, in equilibrium with elemental Mn and solid MnO from our own calculations. The heat would be −4.38 eV on O. At saturation the heat on O is 1.02 eV, with chemical potentials, counted from the elements at 0 K, of −5.41 eV for F and −3.82 eV for O, in equilibrium with elemental Mn, solid Ba₂Mn₂Sb₂O from the Materials Project, solid MnO from our own calculations and solid BaMnSbF from the Materials Project. That heat depends on how stable solid MnO really is, for which only a predicted structure was used. The higher the heat at saturation, the less dissolves there. The other elements' sites weren't calculated, and may be cheaper.", "With the F on O, relaxing moves the nearest atoms: 2 Mn by 0.21 Å outwards. The F stays on the site, and as nearest neighbours has 2 Mn at 2.38 Å and 4 Ba at 2.80 Å. By the cell's stress and the host's bulk modulus, each atom of F would swell the crystal by 5.6 Å³, or 26% of a mean atom's volume. The F itself has next to no moment. The cell has a net moment of 0.21 μB.", "On O the F would change the volume by +5.7 Å³, and has 2 Mn at 2.37 Å and 4 Ba at 2.81 Å.", "No site between the atoms was calculated. Each cell was relaxed again after the F had been pushed 0.3 Å off its place, so that no symmetry could hold it. That gained no more than 0.02 eV. A lower form may still have been missed. Zero-point motion and the entropy of vibrations are left out.", "Only the neutral solute was calculated. The host's bands only touch or overlap slightly, so the real crystal may have a gap, and a charged solute may then cost less.", "The remaining notes are on the crystal's structure and ground state.", "In its magnetic order, a distortion shifts atoms by up to 0.01 Å, which is averaged out in the structure that is given.", "The ground state's bands, in r²SCAN, touch or overlap only slightly, and that functional can close a real gap."]}, "run_times": {"this_property": ["Choice of a supercell: 2 s on 16 vCPUs (AMD EPYC).", "r²SCAN single point, 5 runs (spin-polarised): from 64 s (18 atoms, 450 k-points) to 13 min (90 atoms, 90 k-points) on 16 vCPUs, summing to 26 min.", "r²SCAN relaxation in a fixed cell, 6 runs (90 atoms, 9 k-points, spin-polarised): from 2.5 min to 3.9 min (both of those: 5 steps) on 16 vCPUs, summing to 19 min.", "Together these used 12 vCPU-hours.", "Its runs, timed or not, include those on the perfect crystal, but not any shared ones behind its elements' energies and its competing phases."]}}